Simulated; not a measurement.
{"formula": "Cs3Cr2I9", "space_group": "P6_3/mmc", "property": "band gap", "method": {"name": "HSE06, without phonons or spin–orbit coupling, but for the values that name the coupling", "program": "dft", "known_error": "In our tests on 44 magnetic insulators of 3d metals, HSE06 missed the measured gap, mostly an edge of absorption, by 0.7 eV on average, and was usually too wide."}, "notes": ["Whether the gap is direct is judged in the zone of the magnetic cell, which is twice as large as the crystal's primitive cell and folds its bands.", "That is with the moments along c, and is only an estimate, since a magnet's band edges may be other states in the two methods.", "The remaining notes are on the crystal's structure and ground state.", "r²SCAN+U+rVV10 can choose the wrong magnetic order, or give one to a crystal that really has none."], "caution": "The crystal's structure or ground state is in some doubt; see the notes after the results.", "values": {"band_gap_eV": 1.78, "gap_type": "indirect", "least_direct_gap_eV": 1.86, "band_gap_with_spin_orbit_eV": 1.64, "sizes_of_the_largest_moments_within_atomic_spheres_μB": {"Cr": 3.18}}, "structure": {"cell": {"a": 8.03, "c": 20.145}, "sites": [["Cs", "2b", 0, 0, 0.25], ["Cs", "4f", "1/3", "2/3", 0.0734], ["Cr", "4f", "1/3", "2/3", 0.6615], ["I", "6h", 0.5089, 0.0178, 0.25], ["I", "12k", 0.1713, 0.3426, 0.5882]], "relaxed_in": "r²SCAN+U+rVV10 (U = 1 eV on Cr)", "starting_structure": "a measured one from the Crystallography Open Database"}, "ground_state": {"method": "r²SCAN+U+rVV10", "program": "dft", "energy_above_hull_meV_per_atom": 0, "band_gap_eV": 1.1, "band_gap_with_spin_orbit_eV": 0.95, "magnetic_order": "antiferromagnetic"}, "notes_on_the_results": {"notes": ["The gap with spin–orbit coupling is HSE06's, less the 0.14 eV that the coupling takes from the gap in r²SCAN+U+rVV10 on this structure.", "The remaining notes are on the crystal's structure and ground state.", "The ground state's band edges weren't searched for again with spin–orbit coupling, so its gap with that may be too wide."]}, "run_times": {"this_property": ["HSE06 single point (56 atoms, 2 k-points, spin-polarised): 67 s on 32 vCPUs (AMD EPYC)."]}}